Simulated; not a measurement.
{"formula": "TaOBrCl2", "space_group": "C2/m", "property": "electric field gradients and quadrupole couplings", "method": {"name": "r²SCAN+rVV10", "program": "dft", "known_error": "In our tests on 74 crystals, 83 quadrupole couplings of various elements lay typically 10% from the measured ones, and within 25% four times in five, though small ones can be far off."}, "notes": ["The gradients are for atoms at rest. Vzz is the tensor's principal value of largest size. A coupling is the size of eQVzz/h, for the isotope's tabulated quadrupole moment Q (Stone, IAEA, INDC(NDS)-0833, 2021). A site's number counts its element's sites in the structure's order.", "Spin–orbit coupling is left out, which can move the gradients at and beside Ta. In our tests it moved some heavy elements' by next to nothing, and Bi's in Bi₂Se₃ by over half.", "The remaining notes are on the crystal's structure and ground state.", "The gap of a halide in r²SCAN+rVV10 is typically 25 to 35% too narrow, by our tests."], "structure": {"cell": {"a": 12.993, "b": 3.799, "c": 11.258, "beta": 121.16}, "sites": [["Ta", "4i", 0.127, 0, 0.1947], ["O", "4i", 0.3869, 0, 0.8275], ["Br", "4i", 0.3438, 0, 0.3011], ["Cl", "4i", 0.1022, 0, 0.9549], ["Cl", "4i", 0.1135, 0, 0.3884]], "relaxed_in": "r²SCAN+rVV10", "starting_structure": "a calculated one from the Open Quantum Materials Database"}, "values": {"sites": {"Ta": {"Vzz_1e21_V_per_m2": -65.9, "asymmetry": 0.16, "isotope": "181Ta", "quadrupole_coupling_size_MHz": 5051, "highest_NQR_line_MHz": 1080}, "O": {"Vzz_1e21_V_per_m2": -0.62, "asymmetry": 0.6, "isotope": "17O", "quadrupole_coupling_size_MHz": 0.382, "highest_NQR_line_MHz": 0.108}, "Br": {"Vzz_1e21_V_per_m2": 17.6, "asymmetry": 0.63, "isotope": "79Br", "quadrupole_coupling_size_MHz": 131, "highest_NQR_line_MHz": 69.9}, "Cl1": {"Vzz_1e21_V_per_m2": -12.4, "asymmetry": 0.31, "Vzz_axis": "along b", "isotope": "35Cl", "quadrupole_coupling_size_MHz": 24.5, "highest_NQR_line_MHz": 12.4}, "Cl2": {"Vzz_1e21_V_per_m2": 7.56, "asymmetry": 0.69, "Vzz_axis": "along c (towards a neighbouring Ta)", "isotope": "35Cl", "quadrupole_coupling_size_MHz": 14.9, "highest_NQR_line_MHz": 8.04}}}, "ground_state": {"method": "r²SCAN+rVV10", "program": "dft", "energy_above_hull_meV_per_atom": 0, "magnetic_order": "none"}, "notes_on_the_results": {"notes": ["By Löwdin's projections, Cl1's p orbital along the axis of Vzz holds 1.92 electrons, and the two across it 1.73 each on average; Cl2's p orbital along the axis of Vzz holds 1.67 electrons, and the two across it 1.81 each on average. These counts move charge from anions to cations, so they compare only between sites with like neighbours, and to about 0.03 electron. In our tests an imbalance of under 0.2 electron followed the gradient poorly."]}, "run_times": {"this_property": ["r²SCAN+rVV10 single point with electric field gradients (10 atoms, 160 k-points): 28 s on 4 vCPUs (Intel Xeon).", "r²SCAN+rVV10 single point (10 atoms, 160 k-points): 30 s on 4 vCPUs (Intel Xeon).", "Together these used 3.9 vCPU-minutes."]}}